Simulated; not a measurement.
{"formula": "CoMn2(PO4)3", "space_group": "P-1", "property": "electric field gradients and quadrupole couplings", "method": {"name": "r²SCAN+U (U = 2.3 eV on Co and 1.7 eV on Mn)", "program": "dft", "known_error": "In our tests on 74 crystals, none a known magnet or with a U, 83 quadrupole couplings lay typically 10% from the measured ones, but small ones can be far off, and in four salts with nearly degenerate d orbitals Fe's Mössbauer splittings were mostly 1.6 to 3 times too large."}, "notes": ["The gradients are for atoms at rest. Vzz is the tensor's principal value of largest size. A coupling is the size of eQVzz/h, for the isotope's tabulated quadrupole moment Q (Stone, IAEA, INDC(NDS)-0833, 2021). A site's number counts its element's sites in the structure's order.", "The remaining notes are on the crystal's structure and ground state.", "In our tests on oxides, the gap in r²SCAN with a U missed measured ones by 0.5 eV on average, and was about as often too wide as too narrow.", "r²SCAN+U can choose the wrong magnetic order, or give one to a crystal that really has none.", "With a U, an order of the d orbitals can distort a crystal far more than it really does."], "caution": "Some of these results are doubtful; see the notes after them.", "values": {"sites": {"Co1": {"Vzz_1e21_V_per_m2": -8.36, "asymmetry": 0.48, "Vzz_axis": "at 76° to its shortest bond (to O)", "isotope": "59Co", "quadrupole_coupling_size_MHz": 84.9, "highest_NQR_line_MHz": 17.8}, "Co2": {"Vzz_1e21_V_per_m2": -7.34, "asymmetry": 0.81, "Vzz_axis": "at 54° to its shortest bond (to O)", "isotope": "59Co", "quadrupole_coupling_size_MHz": 74.6, "highest_NQR_line_MHz": 14.9}, "Mn1": {"Vzz_1e21_V_per_m2": -7.12, "asymmetry": 0.07, "isotope": "55Mn", "quadrupole_coupling_size_MHz": 56.8, "highest_NQR_line_MHz": 17.0}, "Mn2": {"Vzz_1e21_V_per_m2": 1.42, "asymmetry": 0.5, "isotope": "55Mn", "quadrupole_coupling_size_MHz": 11.3, "highest_NQR_line_MHz": 3.26}, "P1": {"Vzz_1e21_V_per_m2": -2.92, "asymmetry": 0.42}, "P2": {"Vzz_1e21_V_per_m2": -1.51, "asymmetry": 0.54}, "P3": {"Vzz_1e21_V_per_m2": -2.71, "asymmetry": 0.24}, "O1": {"Vzz_1e21_V_per_m2": 9.25, "asymmetry": 0.23, "isotope": "17O", "quadrupole_coupling_size_MHz": 5.73, "highest_NQR_line_MHz": 1.7}, "O2": {"Vzz_1e21_V_per_m2": 9.69, "asymmetry": 0.94, "isotope": "17O", "quadrupole_coupling_size_MHz": 6.0, "highest_NQR_line_MHz": 1.6}, "O3": {"Vzz_1e21_V_per_m2": 9.9, "asymmetry": 0.9, "isotope": "17O", "quadrupole_coupling_size_MHz": 6.13, "highest_NQR_line_MHz": 1.65}, "O4": {"Vzz_1e21_V_per_m2": 12.3, "asymmetry": 0.21, "isotope": "17O", "quadrupole_coupling_size_MHz": 7.62, "highest_NQR_line_MHz": 2.26}, "O5": {"Vzz_1e21_V_per_m2": 11.1, "asymmetry": 0.23, "isotope": "17O", "quadrupole_coupling_size_MHz": 6.84, "highest_NQR_line_MHz": 2.03}, "O6": {"Vzz_1e21_V_per_m2": -11.0, "asymmetry": 0.82, "isotope": "17O", "quadrupole_coupling_size_MHz": 6.78, "highest_NQR_line_MHz": 1.85}, "O7": {"Vzz_1e21_V_per_m2": 9.67, "asymmetry": 0.48, "isotope": "17O", "quadrupole_coupling_size_MHz": 5.99, "highest_NQR_line_MHz": 1.72}, "O8": {"Vzz_1e21_V_per_m2": 12.4, "asymmetry": 0.19, "isotope": "17O", "quadrupole_coupling_size_MHz": 7.7, "highest_NQR_line_MHz": 2.29}, "O9": {"Vzz_1e21_V_per_m2": 11.0, "asymmetry": 0.23, "isotope": "17O", "quadrupole_coupling_size_MHz": 6.79, "highest_NQR_line_MHz": 2.02}, "O10": {"Vzz_1e21_V_per_m2": -10.9, "asymmetry": 0.93, "isotope": "17O", "quadrupole_coupling_size_MHz": 6.73, "highest_NQR_line_MHz": 1.8}, "O11": {"Vzz_1e21_V_per_m2": -11.1, "asymmetry": 0.8, "isotope": "17O", "quadrupole_coupling_size_MHz": 6.9, "highest_NQR_line_MHz": 1.89}, "O12": {"Vzz_1e21_V_per_m2": 12.8, "asymmetry": 0.15, "isotope": "17O", "quadrupole_coupling_size_MHz": 7.9, "highest_NQR_line_MHz": 2.36}}}, "structure": {"cell": {"a": 8.214, "b": 8.401, "c": 8.422, "alpha": 118.94, "beta": 119.04, "gamma": 90.3}, "sites": [["Co", "1a", 0, 0, 0], ["Co", "1e", 0.5, 0.5, 0], ["Mn", "2i", 0.1381, 0.8545, 0.7119], ["Mn", "2i", 0.3584, 0.6424, 0.2843], ["P", "2i", 0.0474, 0.5451, 0.7972], ["P", "2i", 0.2498, 0.0378, 0.4963], ["P", "2i", 0.4601, 0.2552, 0.2192], ["O", "2i", 0.0263, 0.3929, 0.592], ["O", "2i", 0.0597, 0.7443, 0.8314], ["O", "2i", 0.0872, 0.0574, 0.3169], ["O", "2i", 0.1178, 0.4953, 0.1779], ["O", "2i", 0.1896, 0.0045, 0.6233], ["O", "2i", 0.2502, 0.5672, 0.9867], ["O", "2i", 0.2591, 0.1045, 0.0526], ["O", "2i", 0.3116, 0.8767, 0.3732], ["O", "2i", 0.3829, 0.8115, 0.8169], ["O", "2i", 0.4151, 0.2351, 0.6748], ["O", "2i", 0.4506, 0.4257, 0.1871], ["O", "2i", 0.4908, 0.6789, 0.5545]], "relaxed_in": "r²SCAN+U (U = 2.3 eV on Co and 1.7 eV on Mn)", "starting_structure": "a calculated one from the Materials Project"}, "ground_state": {"method": "r²SCAN+U", "program": "dft", "energy_above_hull_meV_per_atom": 34, "magnetic_order": "ferrimagnetic", "kind_of_order_is_decided_in_this_method": false}, "notes_on_the_results": {"notes": ["By Löwdin's projections, Co1's d orbitals hold 7.18 electrons, and dxy + dx²−y² − (dxz + dyz)/2 − dz² is −0.32, with z along the axis of Vzz; Co2's d orbitals hold 7.17 electrons, and dxy + dx²−y² − (dxz + dyz)/2 − dz² is −0.21, with z along the axis of Vzz. These counts move charge from anions to cations, so they compare only between sites with like neighbours, and to about 0.03 electron. A positive imbalance makes Vzz more positive, but uneven p orbitals, which aren't counted, often outweigh it.", "The gradients are those of the magnetic state, whose order, uneven filling of the orbitals or slight distortion can give a site a gradient or an asymmetry that the structure's symmetry forbids. Where it makes a site's atoms differ, the largest is given. Vzz runs from +1.30 to +1.42 at Mn2. An NQR line leaves out the hyperfine field of that order, which would split it.", "Where the asymmetry is near 1, Vzz's sign and axis say little.", "The remaining notes are on the crystal's structure and ground state.", "The crystal's relaxation began in space group R-3c with 36 atoms in the primitive cell, and didn't keep that symmetry.", "The magnetic order is undecided, since the lowest states are too close to rank with confidence.", "The electrons with a U may settle in several states, and this is the lowest that a search found in this cell."]}, "run_times": {"this_property": ["r²SCAN+U single point with electric field gradients (72 atoms, 108 k-points, spin-polarised): 13 min on 32 vCPUs (AMD EPYC).", "r²SCAN+U single point (72 atoms, 108 k-points, spin-polarised): 14 min on 32 vCPUs (AMD EPYC).", "Together these used 15 vCPU-hours."]}}